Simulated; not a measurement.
{"formula": "Ba8SrSb6", "space_group": "R-3", "property": "effective masses", "method": {"name": "r²SCAN+rVV10 without spin–orbit coupling or phonons, as the bare bands' conductivity masses, averaged over each edge's carriers at 300 K", "program": "The DFT code and BoltzTraP2 26.3.1", "known_error": "In our tests against HSE06 with spin–orbit coupling, r²SCAN's mean masses were 8% off for the electrons of 12 semiconductors and 13% off for the holes of nine, which were mostly too light."}, "notes": ["A carrier's mass is the harmonic mean over directions.", "The distance to the next band is the least at one k-point, among the states within 0.1 eV of the edge.", "Spin–orbit coupling on its heavy atoms can change the masses markedly.", "Coordinates of k are in the reciprocal axes of the conventional cell."], "caution": "The crystal's structure or ground state is in some doubt; see the notes after the results.", "values": {"electron_mass_mₑ": 0.41, "electron_masses_by_direction_mₑ": {"in the ab plane": 0.42, "along c": 0.39}, "electron_density_of_states_mass_mₑ": 0.62, "effective_density_of_conduction_states_at_300_K_per_cm3": 1.2e+19, "conduction_bottom_at": "near k = (0, 0, 1)", "distance_to_the_next_conduction_band_eV": 0.23, "hole_mass_mₑ": 0.38, "hole_masses_by_direction_mₑ": {"in the ab plane": 0.96, "along c": 0.17}, "hole_density_of_states_mass_mₑ": 0.47, "effective_density_of_valence_states_at_300_K_per_cm3": 8.1e+18, "valence_top_at": "Γ", "distance_to_the_next_valence_band_eV": 0.38}, "structure": {"cell": {"a": 10.132, "c": 21.972}, "sites": [["Ba", "6c", 0, 0, 0.3337], ["Ba", "18f", 0.0012, 0.3323, 0.2324], ["Sr", "3a", 0, 0, 0], ["Sb", "18f", 0.0009, 0.3292, 0.0699]], "relaxed_in": "r²SCAN+rVV10", "starting_structure": "a calculated one from the Alexandria database"}, "ground_state": {"method": "r²SCAN+rVV10", "program": "dft", "energy_above_hull_meV_per_atom": 35, "magnetic_order": "none"}, "notes_on_the_results": {"notes": ["The remaining notes are on the crystal's structure and ground state.", "In r²SCAN+rVV10, a gap as narrow as this crystal's is often half the real one, or less."]}, "run_times": {"this_property": ["r²SCAN+rVV10 single point with band energies, 6 runs (15 atoms, 50 k-points): from 9 s (bands at 16 k-points) to 71 s (bands at 254 k-points) on 16 vCPUs (AMD EPYC), summing to 4.6 min.", "BoltzTraP2, band interpolation and Boltzmann transport (15 atoms, 4 bands, 629 irreducible k-points): 8 s on 4 vCPUs (Intel Xeon).", "Together these used 74 vCPU-minutes."]}}